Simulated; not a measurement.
{"formula": "KDyS2", "space_group": "R-3m", "property": "point defect", "of": {"defect": "Zr on Dy's site"}, "method": {"name": "HSE06 supercell at one k-point, with the atoms held where r²SCAN+rVV10 left them after a search in PBEsol, and corrected for its size", "program": "VASP 6.6.1, with our DFT code for the band gap and the permittivities, and pydefect 0.10.1 for the correction"}, "notes": ["Charges from +1 to −3 were calculated, in a supercell of 48 atoms whose images lie 11.1 Å apart. There, at one mean-value k-point, away from Γ, VASP relaxed 18 defect structures with PBEsol, and then, with r²SCAN+rVV10, the best at each charge that the defect held. A relaxation stops, often at its first step in the second functional, once it is predicted to gain under 4 meV more in the first or 8 meV in the second, and that gain is counted. One that runs out of steps may have up to 50 meV left. The size correction (after Kumagai and Oba) uses a static permittivity of 6.9 to 13.2 by axis.", "VASP then ran HSE06 on four of the defect's structures and on the perfect cell, with the atoms held. Those are the states that were stable in r²SCAN or might become so, with any other spin that lay lowest in PBEsol but that neither of the two could hold, and the hybrid hasn't tested any other charge. The valence-band top is the perfect cell's highest level, moved by r²SCAN's step from its k-point to the true top, and the gap of 3.2 eV is HSE06's by our DFT code. The 4f electrons of Dy are held in the core, so any band edge, level or trapping that they would bring is left out.", "Where Zr has a partly filled d or f shell, its levels are less sure, since its structures and spins come from semilocal functionals, and a hybrid too can misplace such a shell.", "Only the nearest neighbours are listed, so longer bonds may be left out.", "The remaining notes are on the crystal's structure and ground state.", "Dy is calculated as trivalent, with its 4f electrons held in the core, so their moment and levels are left out. Its PAW file is pslibrary's, regenerated with an added f projector that was set by agreement with VASP.", "The gap in r²SCAN+rVV10 is usually too narrow, but the 4f levels that are left out, above all Pr's and Tb's, can really lie inside a wide gap, and make the real one narrower still."], "caution": "Some of these results are doubtful; see the notes after them.", "structure": {"cell": {"a": 4.016, "c": 21.791}, "sites": [["K", "3a", 0, 0, 0], ["Dy", "3b", 0, 0, 0.5], ["S", "6c", 0, 0, 0.2347]], "relaxed_in": "r²SCAN+rVV10", "starting_structure": "a measured one from the Crystallography Open Database"}, "values": {"host_band_gap_eV": 3.22, "stable_charges": [1, 0], "further_charges_may_be_stable": true, "transition_levels": [{"charges": "+1/0", "above_valence_band_eV": 2.7, "below_conduction_band_eV": 0.52}]}, "ground_state": {"method": "r²SCAN+rVV10", "program": "our DFT code", "energy_above_hull_meV_per_atom": 0, "magnetic_order_without_4f_moments": "none"}, "notes_on_the_results": {"notes": ["As the Fermi level rises through the gap, the defect's charge goes from +1 to 0. (+1/0) lies 2.70 eV above the valence-band top and 0.52 eV below the conduction-band bottom. No negative state was found to be stable in the gap (but no starting structure put a second electron into the first one's distortion).", "Counting from the valence-band top, the study from r²SCAN+rVV10's energies, in the same gap, has (+1/0) at 2.43 eV. That study's energy at a charge of 0 isn't plain r²SCAN's, whose self-interaction tends to spread a carrier. The trapped electron's energy is taken from its orbital, as calculated in the same structure without that carrier.", "At a charge of +1, it has 6 S at 2.61 Å, where Dy had 6 S at 2.75 Å. At a charge of 0, with one unpaired electron and 79% of the atoms' spin on one Zr, it has 6 S at 2.64 to 2.69 Å, where Dy had 6 S at 2.75 Å.", "With self-interaction taken out, the study in r²SCAN traps an electron 0.79 eV from the conduction-band bottom, at a charge of 0. Methods can differ by half an eV or more on such a carrier, even on one structure.", "HSE06 often makes so wide a gap too narrow, by a few tenths of an eV or, in the widest, by over 2 eV, so levels may lie further from one edge or both than is given, and one just inside the true gap may be missed.", "The remaining notes are on the crystal's structure and ground state.", "Learned potentials relaxed some other structures of this formula and put them higher, and DFT didn't calculate them, so one may still be lower."], "on_the_method": {"known_error": "Twenty donors' levels were 0.13 eV from measured ones on average, but the eight deeper than 0.1 eV were 0.3 off and the worst 1.2."}}, "run_times": {"this_property": ["Our DFT code, r²SCAN single point, 2 runs (4 atoms): 6 s (108 k-points) and 8 s (400 k-points) on 4 vCPUs (AMD EPYC).", "Our DFT code, r²SCAN single point with band energies, 3 runs (4 atoms): from 6 s (108 k-points, bands at 8 k-points) to 8 s (108 k-points, bands at 68 k-points) on 4 vCPUs (AMD EPYC), summing to 20 s.", "Our DFT code, HSE06 single point (4 atoms, 108 k-points): 11 s on 16 vCPUs (AMD EPYC).", "Our DFT code, r²SCAN DFPT Γ-point phonons, permittivity and Born charges with their ground state (4 atoms, 108 k-points, 256-point k-mesh for the field's response in a reduced basis, 400-point k-mesh for the sum of the electric susceptibility): 2.8 min on 4 vCPUs (AMD EPYC).", "pydefect, finite-size charge corrections, 27 runs: 2 to 4 s each on 4 vCPUs (AMD EPYC), summing to 61 s.", "Its runs, timed or not, include those on the perfect crystal, and the semilocal search for the defect's structures."]}}